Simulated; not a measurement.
{"formula": "AgMnIn4S8", "space_group": "R3m", "property": "phonon spectrum", "method": {"name": "harmonic phonons by finite displacements in r²SCAN", "program": "The DFT code for the forces and phonopy 4.13 for the dynamical matrices, with our own scripts for the force constants, their interpolation and the sums", "known_error": "In our tests on crystals that r²SCAN makes magnetic metals, the highest optical frequency at Γ, without any longitudinal shift, was typically 4% from the measured one and at worst 19% (12 crystals), but it gave a stable ferromagnet (hcp Co) a large imaginary mode in two programs. Those tests had phonopy's usual interpolation, and not this one, which hasn't been tested against measurement. It's least sure for the softest sound waves, which it can make too stiff or too soft, and so for the displacements, above all in layers, chains or molecules."}, "notes": ["The force constants are from frozen waves at 4 distinct wavevectors, on a superlattice that is at least 15 Å across. The softest waves were calculated again with more k-points.", "The electrons are smeared by 0.15 eV, which weakens any anomaly that comes from the Fermi surface.", "The sums over the modes are given whether or not the crystal survives to each temperature, and leave out anharmonicity, thermal expansion, the electrons' part and the spins' part.", "The k-points can move a metal's low modes far: in our tests a denser mesh raised one by half in one metal, and made a large imaginary one real in another.", "An instability that the Fermi surface causes between the calculated wavevectors could be missed, as could a weak one to a uniform strain.", "The Debye temperature is that of a Debye spectrum with the same mean frequency, and can lie far from the usual one, which rests on the sound waves.", "Wavevectors q are in the reciprocal axes of the conventional cell.", "The remaining notes are on the crystal's structure and ground state.", "Without a U, r²SCAN can turn an insulating sulfide or selenide with moments into a metal, as r²SCAN did GaV₄S₈ in our tests, though most such metals had no gap in HSE06 either.", "r²SCAN can give a metal moments that are too large, or that the real one lacks, and can choose the wrong order."], "caution": "Some of these results are doubtful; see the notes after them.", "values": {"has_imaginary_modes": false, "highest_frequency_cm-1": 357, "optical_frequencies_at_gamma_cm-1": [50, 57, 57, 66, 66, 74, 84, 84, 95, 97, 97, 129, 129, 167, 177, 177, 178, 184, 184, 193, 218, 218, 218, 229, 229, 229, 243, 250, 250, 274, 274, 281, 293, 293, 311, 312, 312, 347, 357], "frequencies_at_zone_boundary_cm-1": {"q = (0, 0, 3/2)": [27, 27, 48, 61, 61, 71, 73, 73, 75, 75, 99, 115, 134, 134, 142, 142, 156, 170, 178, 179, 179, 191, 191, 199, 216, 216, 216, 221, 221, 257, 263, 263, 270, 270, 289, 289, 309, 309, 311, 334, 343, 346], "q = (1/2, 0, 1/2)": [36, 37, 46, 51, 58, 74, 76, 81, 81, 91, 96, 115, 115, 126, 132, 149, 150, 153, 173, 179, 184, 193, 213, 214, 216, 222, 224, 226, 237, 253, 255, 255, 265, 270, 282, 289, 305, 307, 309, 324, 346, 352], "q = (0, 1/2, 1)": [40, 49, 59, 61, 66, 74, 76, 83, 88, 93, 98, 106, 113, 122, 127, 141, 147, 159, 162, 169, 183, 200, 204, 217, 217, 224, 224, 235, 245, 250, 257, 261, 267, 271, 283, 285, 305, 307, 313, 324, 344, 348]}, "dispersion_cm-1": {"(ζ, 0, 0)": {"ζ = 0": [0, 0, 0, 50, 57, 57, 66, 66, 74, 84, 84, 95, 97, 97, 129, 129, 167, 177, 177, 178, 184, 184, 193, 218, 218, 218, 229, 229, 229, 243, 250, 250, 274, 274, 281, 293, 293, 311, 312, 312, 347, 357], "ζ = 3/4*": [26, 49, 51, 61, 62, 69, 72, 77, 78, 84, 98, 105, 119, 121, 141, 149, 157, 167, 174, 176, 185, 187, 198, 204, 215, 218, 222, 227, 234, 252, 257, 262, 269, 271, 288, 289, 303, 308, 309, 325, 345, 350], "ζ = 3/2": [40, 49, 59, 61, 66, 74, 76, 83, 88, 93, 98, 106, 113, 122, 127, 141, 147, 159, 162, 169, 183, 200, 204, 217, 217, 224, 224, 235, 245, 250, 257, 261, 267, 271, 283, 285, 305, 307, 313, 324, 344, 348]}, "(ζ, ζ, 0)": {"ζ = 0": [0, 0, 0, 50, 57, 57, 66, 66, 74, 84, 84, 95, 97, 97, 129, 129, 167, 177, 177, 178, 184, 184, 193, 218, 218, 218, 229, 229, 229, 243, 250, 250, 274, 274, 281, 293, 293, 311, 312, 312, 347, 357], "ζ = 1/3*": [40, 50, 54, 61, 62, 73, 79, 80, 87, 88, 104, 108, 116, 127, 131, 142, 148, 162, 169, 170, 186, 199, 204, 207, 216, 221, 225, 238, 244, 253, 254, 257, 265, 270, 282, 287, 304, 306, 314, 321, 346, 349], "ζ = 1/2": [40, 49, 59, 61, 66, 74, 76, 83, 88, 93, 98, 106, 113, 122, 127, 141, 147, 159, 162, 169, 183, 200, 204, 217, 217, 224, 224, 235, 245, 250, 257, 261, 267, 271, 283, 285, 305, 307, 313, 324, 344, 348]}, "(0, 0, ζ)": {"ζ = 0": [0, 0, 0, 50, 57, 57, 66, 66, 74, 84, 84, 95, 97, 97, 129, 129, 167, 177, 177, 178, 184, 184, 193, 218, 218, 218, 229, 229, 229, 243, 250, 250, 274, 274, 281, 293, 293, 311, 312, 312, 347, 357], "ζ = 3/4*": [21, 21, 49, 59, 59, 60, 70, 70, 78, 78, 80, 100, 114, 114, 144, 144, 164, 174, 174, 183, 187, 187, 187, 201, 218, 218, 224, 226, 226, 249, 255, 255, 273, 273, 291, 291, 294, 310, 310, 319, 347, 354], "ζ = 3/2": [27, 27, 48, 61, 61, 71, 73, 73, 75, 75, 99, 115, 134, 134, 142, 142, 156, 170, 178, 179, 179, 191, 191, 199, 216, 216, 216, 221, 221, 257, 263, 263, 270, 270, 289, 289, 309, 309, 311, 334, 343, 346]}}, "density_of_states": {"bin_width_cm-1": 20, "percent_of_modes": [0, 2, 7, 10, 7, 6, 4, 5, 6, 7, 6, 8, 7, 6, 5, 7, 2, 5]}, "mean_frequency_cm-1": 185, "mean_frequency_by_element_cm-1": {"Ag": 85, "Mn": 169, "In": 115, "S": 234}, "debye_temperature_of_the_mean_frequency_K": 354, "widest_gap_cm-1": 8, "branch_groups": [{"branches": 34, "range_cm-1": [0, 274], "kinetic_energy_percent": {"S": 49, "In": 34}}, {"branches": 6, "range_cm-1": [281, 334], "kinetic_energy_percent": {"S": 90}}, {"branches": 2, "range_cm-1": [342, 357], "kinetic_energy_percent": {"S": 95}}], "zero_point_energy_meV_per_atom": 34.3, "vibrational_free_energy_meV_per_atom": {"50 K": 34, "100 K": 30, "200 K": 11, "298 K": -19, "600 K": -151, "1000 K": -385}, "vibrational_entropy_J_per_K_mol_atoms": {"50 K": 4.2, "100 K": 11.5, "200 K": 24.1, "298 K": 33.0, "600 K": 49.7, "1000 K": 62.2}, "isochoric_heat_capacity_J_per_K_mol_atoms": {"50 K": 7.0, "100 K": 14.5, "200 K": 21.1, "298 K": 23.0, "600 K": 24.4, "1000 K": 24.8}, "isochoric_specific_heat_at_298_K_J_per_g_K": 0.367, "mean_on_site_force_constant_N_per_m": {"Ag": 61, "Mn": 106, "In": 122, "S": 114}, "rms_displacement_along_one_axis_at_298_K_Å": {"Ag": 0.135, "Mn": 0.107, "In": 0.112, "S": 0.107}, "rms_displacement_along_one_axis_at_0_K_Å": {"Ag": 0.048, "Mn": 0.048, "In": 0.042, "S": 0.053}, "rms_displacement_by_axis_at_298_K_Å": {"Ag": {"c": 0.134, "perpendicular to c": 0.136}, "Mn": {"c": 0.096, "perpendicular to c": 0.112}, "In": {"c": 0.115, "perpendicular to c": 0.111}, "S": {"c": 0.106, "perpendicular to c": 0.108}}}, "structure": {"cell": {"a": 7.628, "c": 18.514}, "sites": [["Ag", "3a", 0, 0, 0], ["Mn", "3a", 0, 0, 0.3742], ["In", "3a", 0, 0, 0.7569], ["In", "9b", 0.16, 0.84, 0.2146], ["S", "3a", 0, 0, 0.1364], ["S", "3a", 0, 0, 0.6211], ["S", "9b", 0.1517, 0.8483, 0.4628], ["S", "9b", 0.1815, 0.8185, 0.9656]], "relaxed_in": "r²SCAN", "starting_structure": "a calculated one from the Alexandria database"}, "ground_state": {"method": "r²SCAN", "program": "dft", "energy_above_hull_meV_per_atom": 23, "magnetic_order": "ferromagnetic"}, "notes_on_the_results": {"notes": ["For the interpolation, each force constant is shared among its pair's periodic images, with weights that fall as the seventh power of their distance, and the shares are then adjusted to meet Born and Huang's conditions of rotational invariance and zero stress. That leaves the modes at the superlattice's own wavevectors as they were calculated.", "The zone's boundary is listed only where a wave doubles the cell. The softest mode there has 56% of its kinetic energy on In, 21% on Ag and 21% on S, and moves the atoms mostly perpendicular to c. Ag moves furthest.", "It's calculated as a metal, without LO–TO splitting, so if the real crystal has a gap, the top of each band of modes may be too low.", "The forces are those of its calculated ferromagnetic order at 0 K.", "The dispersion's lines are in the reciprocal axes of the conventional cell, and run from Γ up to the wave that doubles the primitive cell. A point with * is interpolated, which is least sure for the lowest branches, and can make a real mode imaginary, or an imaginary one real.", "The remaining notes are on the crystal's structure and ground state.", "The Mn ions lie on a symmetry axis and, by a rough count from the net moment, may have their d level partly filled. Uniform strains that split it led to no clearly lower state, but no run started from a Jahn–Teller distortion that alternates from ion to ion. So r²SCAN could have missed a gap that needs such a distortion, or an order of the orbitals or charges."]}, "run_times": {"this_property": ["r²SCAN single point (14 atoms, 128 k-points, spin-polarised): 53 s on 4 vCPUs (AMD EPYC).", "r²SCAN single point, 95 runs (spin-polarised): from 23 s (14 atoms, 128 k-points) to 3.9 min (28 atoms, 200 k-points) on 16 vCPUs, summing to 1.9 h.", "phonopy, phonon spectrum and thermal properties from given force constants (14 atoms): 2 s on 4 vCPUs (AMD EPYC).", "phonopy, phonon spectrum and thermal properties from given force constants (14 atoms): 2 s on 1 vCPU (Intel Xeon).", "phonopy, phonon density of states from given force constants (14 atoms): 1 s on 1 vCPU (Intel Xeon).", "phonopy, phonon dispersion from given force constants (14 atoms): 1 s on 1 vCPU (Intel Xeon).", "Together these used 30 vCPU-hours."]}}